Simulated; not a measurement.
{"material": "amorphous In₀.₇Lu₀.₃O₀.₉₁N₀.₃₉ on GaN", "family": "amorphous insulators on GaN and silicon carbide", "design": {"channel": "GaN", "host": "In", "guest": "Lu", "share": 0.3, "nitrogen": 0.3}, "what": "one periodic stack of amorphous In₀.₇Lu₀.₃O₀.₉₁N₀.₃₉ and GaN(0001), with two interfaces", "formula": "Ga120In37Lu16H18N143O54", "method": "Quenched from the melt with the learned potential PET-MAD, and partly relaxed in r²SCAN with the channel's inner planes held. The barriers use this stack's line-up, HSE06 edges for the channel, and dielectric-dependent PBE0 edges for the vibrating glass. The channel is two mirrored halves, whose backs are capped with hydrogen and face each other across a gap.", "check_against_measurements": {"summary": "Barriers for holes were compared with 18 photoemission values from three groups, mostly of simple oxides on GaN. A change of insulator within one group's values was 0.63 eV off, against 1.03 eV for predicting no change, but among the metal oxides alone it was hardly better than predicting no change. Barriers for electrons failed the same check (1.6 eV off, no better than no change), and oxynitrides, the interface's own dipole and the other properties are unchecked.", "properties": {"barrier for holes": {"bar": "missed, with an error in a change of 0.63 eV, where 0.5 was allowed and predicting no change gives 1.03", "least_change_taken_as_resolved": "0.65 eV"}}, "failed": {"barrier for electrons": "an error in a change of 1.63 eV, against a bar of 0.50 and 1.60 for predicting no change"}}, "known_limit": "Against 12 measured cases on GaN and SiC, ten of this method's conduction edges were within about 0.8 eV, as often high as low. MgO's was about 3 eV too low, and that of an oxide of Al and Ti 1.5 eV too high. So a change in the barrier for electrons between insulators was no better than predicting none.", "caveats": ["By our own rule, a cell is partly crystallised if its cations' strongest Bragg peak is over half a perfect crystal's. Glassy ones have 0.15 to 0.4 of it, and some lie between.", "The hybrid's gaps of these glasses can miss those of real films by about 2 eV either way. Silica's is 9.9 eV against a measured 8.9 (Afanas'ev and Stesmans, 2000), and MgO's barriers on GaN are 2.3 eV for holes and 0.1 for electrons, against a measured 1.2 and 2.8 (Supardan and colleagues, 2019)."], "quench_ps": 13.8, "partly_crystallised": false, "strongest_bragg_peak_of_the_cations": 0.335, "barriers_ev": {"electrons": -0.98, "holes": -0.173}, "r2scan_gap_at_one_k_point_ev": 1.069, "largest_force_left_ev_angstrom": 0.106, "structure_from_learned_potential": {"lattice_angstrom": [[9.567, 5.524, 0.0], [-9.567, 5.524, 0.0], [0.0, 0.0, 48.294]], "sites_fractional": [["Ga", 0.9979, 0.4997, 0.5804], ["Ga", 0.1657, 0.8354, 0.5795], ["Ga", 0.9933, 0.9973, 0.5812], ["Ga", 0.166, 0.3289, 0.5736], ["Ga", 0.3276, 0.6646, 0.5822], ["Ga", 0.3351, 0.1681, 0.5819], ["Ga", 0.501, 0.497, 0.5807], ["Ga", 0.665, 0.8321, 0.5816], ["Ga", 0.4962, 0.9969, 0.5807], ["Ga", 0.6655, 0.3325, 0.5815], ["Ga", 0.8351, 0.6693, 0.5845], ["Ga", 0.8296, 0.163, 0.5822], ["N", 0.1642, 0.6658, 0.5674], ["N", 0.3332, 0.0014, 0.5671], ["N", 0.1628, 0.1615, 0.5668], ["N", 0.3325, 0.499, 0.5679], ["N", 0.4964, 0.8281, 0.568], ["N", 0.4996, 0.333, 0.5669], ["N", 0.6659, 0.6661, 0.5685], ["N", 0.8292, 0.9993, 0.5678], ["N", 0.6665, 0.1647, 0.5679], ["N", 0.833, 0.501, 0.568], ["N", 0.9976, 0.8342, 0.5676], ["N", 0.9977, 0.3305, 0.5683], ["Ga", 0.1667, 0.6668, 0.5272], ["Ga", 0.3338, 0.0004, 0.5271], ["Ga", 0.1664, 0.1637, 0.5264], ["Ga", 0.3355, 0.5021, 0.5266], ["Ga", 0.5, 0.8329, 0.5277], ["Ga", 0.5002, 0.3331, 0.5272], ["Ga", 0.6678, 0.6671, 0.528], ["Ga", 0.8327, 0.9998, 0.5274], ["Ga", 0.6664, 0.1666, 0.5276], ["Ga", 0.8325, 0.5008, 0.5278], ["Ga", 0.9987, 0.8325, 0.5275], ["Ga", 0.9976, 0.3327, 0.5266], ["N", 0.0, 0.5, 0.5139], ["N", 0.1667, 0.8333, 0.5139], ["N", 0.0, 0.0, 0.5139], ["N", 0.1667, 0.3333, 0.5139], ["N", 0.3333, 0.6667, 0.5139], ["N", 0.3333, 0.1667, 0.5139], ["N", 0.5, 0.5, 0.5139], ["N", 0.6667, 0.8333, 0.5139], ["N", 0.5, 0.0, 0.5139], ["N", 0.6667, 0.3333, 0.5139], ["N", 0.8333, 0.6667, 0.5139], ["N", 0.8333, 0.1667, 0.5139], ["Ga", 0.0, 0.5, 0.4734], ["Ga", 0.1667, 0.8333, 0.4734], ["Ga", 0.0, 0.0, 0.4734], ["Ga", 0.1667, 0.3333, 0.4734], ["Ga", 0.3333, 0.6667, 0.4734], ["Ga", 0.3333, 0.1667, 0.4734], ["Ga", 0.5, 0.5, 0.4734], ["Ga", 0.6667, 0.8333, 0.4734], ["Ga", 0.5, 0.0, 0.4734], ["Ga", 0.6667, 0.3333, 0.4734], ["Ga", 0.8333, 0.6667, 0.4734], ["Ga", 0.8333, 0.1667, 0.4734], ["N", 0.1667, 0.6667, 0.4602], ["N", 0.3333, 1.0, 0.4602], ["N", 0.1667, 0.1667, 0.4602], ["N", 0.3333, 0.5, 0.4602], ["N", 0.5, 0.8333, 0.4602], ["N", 0.5, 0.3333, 0.4602], ["N", 0.6667, 0.6667, 0.4602], ["N", 0.8333, 1.0, 0.4602], ["N", 0.6667, 0.1667, 0.4602], ["N", 0.8333, 0.5, 0.4602], ["N", 0.0, 0.8333, 0.4602], ["N", 1.0, 0.3333, 0.4602], ["Ga", 0.1667, 0.6667, 0.4196], ["Ga", 0.3333, 1.0, 0.4196], ["Ga", 0.1667, 0.1667, 0.4196], ["Ga", 0.3333, 0.5, 0.4196], ["Ga", 0.5, 0.8333, 0.4196], ["Ga", 0.5, 0.3333, 0.4196], ["Ga", 0.6667, 0.6667, 0.4196], ["Ga", 0.8333, 1.0, 0.4196], ["Ga", 0.6667, 0.1667, 0.4196], ["Ga", 0.8333, 0.5, 0.4196], ["Ga", 0.0, 0.8333, 0.4196], ["Ga", 1.0, 0.3333, 0.4196], ["N", 0.0, 0.5, 0.4064], ["N", 0.1667, 0.8333, 0.4064], ["N", 0.0, 0.0, 0.4064], ["N", 0.1667, 0.3333, 0.4064], ["N", 0.3333, 0.6667, 0.4064], ["N", 0.3333, 0.1667, 0.4064], ["N", 0.5, 0.5, 0.4064], ["N", 0.6667, 0.8333, 0.4064], ["N", 0.5, 0.0, 0.4064], ["N", 0.6667, 0.3333, 0.4064], ["N", 0.8333, 0.6667, 0.4064], ["N", 0.8333, 0.1667, 0.4064], ["Ga", 0.0, 0.5, 0.3659], ["Ga", 0.1667, 0.8333, 0.3659], ["Ga", 0.0, 0.0, 0.3659], ["Ga", 0.1667, 0.3333, 0.3659], ["Ga", 0.3333, 0.6667, 0.3659], ["Ga", 0.3333, 0.1667, 0.3659], ["Ga", 0.5, 0.5, 0.3659], ["Ga", 0.6667, 0.8333, 0.3659], ["Ga", 0.5, 0.0, 0.3659], ["Ga", 0.6667, 0.3333, 0.3659], ["Ga", 0.8333, 0.6667, 0.3659], ["Ga", 0.8333, 0.1667, 0.3659], ["N", 0.1667, 0.6667, 0.3526], ["N", 0.3333, 1.0, 0.3526], ["N", 0.1667, 0.1667, 0.3526], ["N", 0.3333, 0.5, 0.3526], ["N", 0.5, 0.8333, 0.3526], ["N", 0.5, 0.3333, 0.3526], ["N", 0.6667, 0.6667, 0.3526], ["N", 0.8333, 1.0, 0.3526], ["N", 0.6667, 0.1667, 0.3526], ["N", 0.8333, 0.5, 0.3526], ["N", 0.0, 0.8333, 0.3526], ["N", 1.0, 0.3333, 0.3526], ["H", 0.3333, 1.0, 0.3315], ["H", 0.1667, 0.1667, 0.3315], ["H", 0.3333, 0.5, 0.3315], ["H", 0.5, 0.8333, 0.3315], ["H", 0.6667, 0.6667, 0.3315], ["H", 0.6667, 0.1667, 0.3315], ["H", 0.8333, 0.5, 0.3315], ["H", 0.0, 0.8333, 0.3315], ["H", 1.0, 0.3333, 0.3315], ["Ga", 0.9969, 0.4977, 0.0015], ["Ga", 0.1685, 0.8328, 0.9999], ["Ga", 0.0052, 0.0022, 0.9984], ["Ga", 0.165, 0.3338, 0.0009], ["Ga", 0.3315, 0.6674, 0.9982], ["Ga", 0.3354, 0.1695, 0.9978], ["Ga", 0.4979, 0.5004, 0.9999], ["Ga", 0.6673, 0.8352, 0.0074], ["Ga", 0.4987, 0.0016, 0.0008], ["Ga", 0.6672, 0.3349, 0.001], ["Ga", 0.8404, 0.6696, 0.0003], ["Ga", 0.8345, 0.1636, 0.9986], ["N", 0.1665, 0.6657, 0.0134], ["N", 0.3327, 0.0028, 0.013], ["N", 0.1684, 0.1674, 0.0126], ["N", 0.3335, 0.5032, 0.0129], ["N", 0.4984, 0.8327, 0.0131], ["N", 0.5001, 0.3351, 0.0129], ["N", 0.6688, 0.6672, 0.0127], ["N", 0.8378, 0.9998, 0.0132], ["N", 0.6689, 0.167, 0.0128], ["N", 0.8317, 0.5013, 0.0139], ["N", 0.0034, 0.8369, 0.013], ["N", 0.996, 0.3289, 0.0137], ["Ga", 0.1668, 0.6669, 0.0537], ["Ga", 0.3327, 0.0009, 0.0535], ["Ga", 0.1675, 0.1667, 0.0533], ["Ga", 0.3332, 0.5006, 0.0535], ["Ga", 0.4975, 0.8329, 0.0545], ["Ga", 0.4993, 0.3327, 0.0535], ["Ga", 0.6671, 0.6647, 0.0544], ["Ga", 0.8366, 0.0025, 0.0544], ["Ga", 0.6676, 0.1669, 0.0535], ["Ga", 0.8333, 0.5001, 0.0542], ["Ga", 0.0011, 0.8344, 0.0535], ["Ga", 0.9994, 0.3325, 0.0539], ["N", 0.0, 0.5, 0.067], ["N", 0.1667, 0.8333, 0.067], ["N", 0.0, 0.0, 0.067], ["N", 0.1667, 0.3333, 0.067], ["N", 0.3333, 0.6667, 0.067], ["N", 0.3333, 0.1667, 0.067], ["N", 0.5, 0.5, 0.067], ["N", 0.6667, 0.8333, 0.067], ["N", 0.5, 0.0, 0.067], ["N", 0.6667, 0.3333, 0.067], ["N", 0.8333, 0.6667, 0.067], ["N", 0.8333, 0.1667, 0.067], ["Ga", 0.0, 0.5, 0.1076], ["Ga", 0.1667, 0.8333, 0.1076], ["Ga", 0.0, 0.0, 0.1076], ["Ga", 0.1667, 0.3333, 0.1076], ["Ga", 0.3333, 0.6667, 0.1076], ["Ga", 0.3333, 0.1667, 0.1076], ["Ga", 0.5, 0.5, 0.1076], ["Ga", 0.6667, 0.8333, 0.1076], ["Ga", 0.5, 0.0, 0.1076], ["Ga", 0.6667, 0.3333, 0.1076], ["Ga", 0.8333, 0.6667, 0.1076], ["Ga", 0.8333, 0.1667, 0.1076], ["N", 0.1667, 0.6667, 0.1208], ["N", 0.3333, 1.0, 0.1208], ["N", 0.1667, 0.1667, 0.1208], ["N", 0.3333, 0.5, 0.1208], ["N", 0.5, 0.8333, 0.1208], ["N", 0.5, 0.3333, 0.1208], ["N", 0.6667, 0.6667, 0.1208], ["N", 0.8333, 1.0, 0.1208], ["N", 0.6667, 0.1667, 0.1208], ["N", 0.8333, 0.5, 0.1208], ["N", 0.0, 0.8333, 0.1208], ["N", 1.0, 0.3333, 0.1208], ["Ga", 0.1667, 0.6667, 0.1613], ["Ga", 0.3333, 1.0, 0.1613], ["Ga", 0.1667, 0.1667, 0.1613], ["Ga", 0.3333, 0.5, 0.1613], ["Ga", 0.5, 0.8333, 0.1613], ["Ga", 0.5, 0.3333, 0.1613], ["Ga", 0.6667, 0.6667, 0.1613], ["Ga", 0.8333, 1.0, 0.1613], ["Ga", 0.6667, 0.1667, 0.1613], ["Ga", 0.8333, 0.5, 0.1613], ["Ga", 0.0, 0.8333, 0.1613], ["Ga", 1.0, 0.3333, 0.1613], ["N", 0.0, 0.5, 0.1746], ["N", 0.1667, 0.8333, 0.1746], ["N", 0.0, 0.0, 0.1746], ["N", 0.1667, 0.3333, 0.1746], ["N", 0.3333, 0.6667, 0.1746], ["N", 0.3333, 0.1667, 0.1746], ["N", 0.5, 0.5, 0.1746], ["N", 0.6667, 0.8333, 0.1746], ["N", 0.5, 0.0, 0.1746], ["N", 0.6667, 0.3333, 0.1746], ["N", 0.8333, 0.6667, 0.1746], ["N", 0.8333, 0.1667, 0.1746], ["Ga", 0.0, 0.5, 0.2151], ["Ga", 0.1667, 0.8333, 0.2151], ["Ga", 0.0, 0.0, 0.2151], ["Ga", 0.1667, 0.3333, 0.2151], ["Ga", 0.3333, 0.6667, 0.2151], ["Ga", 0.3333, 0.1667, 0.2151], ["Ga", 0.5, 0.5, 0.2151], ["Ga", 0.6667, 0.8333, 0.2151], ["Ga", 0.5, 0.0, 0.2151], ["Ga", 0.6667, 0.3333, 0.2151], ["Ga", 0.8333, 0.6667, 0.2151], ["Ga", 0.8333, 0.1667, 0.2151], ["N", 0.1667, 0.6667, 0.2284], ["N", 0.3333, 1.0, 0.2284], ["N", 0.1667, 0.1667, 0.2284], ["N", 0.3333, 0.5, 0.2284], ["N", 0.5, 0.8333, 0.2284], ["N", 0.5, 0.3333, 0.2284], ["N", 0.6667, 0.6667, 0.2284], ["N", 0.8333, 1.0, 0.2284], ["N", 0.6667, 0.1667, 0.2284], ["N", 0.8333, 0.5, 0.2284], ["N", 0.0, 0.8333, 0.2284], ["N", 1.0, 0.3333, 0.2284], ["H", 0.3333, 1.0, 0.2495], ["H", 0.1667, 0.1667, 0.2495], ["H", 0.3333, 0.5, 0.2495], ["H", 0.5, 0.8333, 0.2495], ["H", 0.6667, 0.6667, 0.2495], ["H", 0.6667, 0.1667, 0.2495], ["H", 0.8333, 0.5, 0.2495], ["H", 0.0, 0.8333, 0.2495], ["H", 1.0, 0.3333, 0.2495], ["In", 0.4827, 0.0054, 0.8216], ["O", 0.1674, 0.8433, 0.6175], ["In", 0.1558, 0.5044, 0.9423], ["O", 0.5102, 0.5159, 0.9616], ["In", 0.9297, 0.4819, 0.7793], ["O", 0.1546, 0.338, 0.9631], ["O", 0.772, 0.0198, 0.8846], ["N", 0.8404, 0.6765, 0.6231], ["O", 0.033, 0.7064, 0.786], ["O", 0.9065, 0.0998, 0.6955], ["O", 0.6445, 0.9887, 0.666], ["In", 0.8739, 0.7223, 0.7597], ["O", 0.0857, 0.9389, 0.6741], ["In", 0.3199, 0.4831, 0.6431], ["N", 0.0949, 0.2522, 0.7445], ["O", 0.0027, 0.4926, 0.6193], ["N", 0.8852, 0.411, 0.7371], ["Lu", 0.5506, 0.4724, 0.7726], ["In", 0.1177, 0.5206, 0.878], ["Lu", 0.8454, 0.9995, 0.928], ["O", 0.8672, 0.8158, 0.9121], ["In", 0.4179, 0.1283, 0.8842], ["N", 0.4702, 0.2905, 0.8022], ["O", 0.2159, 0.4241, 0.908], ["In", 0.2015, 0.8279, 0.8731], ["Lu", 0.9951, 0.0991, 0.8652], ["In", 0.507, 0.7969, 0.7637], ["O", 0.0127, 0.0123, 0.9593], ["N", 0.3205, 0.0043, 0.8467], ["O", 0.6675, 0.332, 0.962], ["O", 0.0459, 0.6622, 0.8535], ["N", 0.5685, 0.8726, 0.8337], ["O", 0.9702, 0.3016, 0.8662], ["N", 0.9649, 0.1254, 0.8165], ["O", 0.8071, 0.112, 0.9612], ["O", 0.8141, 0.0076, 0.7543], ["N", 0.0164, 0.6199, 0.6733], ["O", 0.9863, 0.0089, 0.6192], ["O", 0.8084, 0.3034, 0.9166], ["In", 0.8596, 0.5017, 0.9336], ["O", 0.8186, 0.3171, 0.6684], ["N", 0.4823, 0.637, 0.6688], ["O", 0.4002, 0.887, 0.7833], ["Lu", 0.2365, 0.4749, 0.7566], ["In", 0.7549, 0.9028, 0.7161], ["O", 0.5366, 0.0492, 0.9059], ["N", 0.0202, 0.7693, 0.7261], ["N", 0.4466, 0.6021, 0.783], ["O", 0.4981, 0.9825, 0.6183], ["In", 0.9861, 0.335, 0.647], ["O", 0.2219, 0.9431, 0.9091], ["O", 0.8357, 0.1621, 0.6216], ["In", 0.6435, 0.1531, 0.6422], ["O", 0.6756, 0.8407, 0.6207], ["N", 0.5436, 0.8468, 0.7218], ["O", 0.2311, 0.6493, 0.735], ["O", 0.3267, 0.818, 0.6772], ["In", 0.8287, 0.4985, 0.6419], ["O", 0.3389, 0.7665, 0.8913], ["Lu", 0.566, 0.5519, 0.7061], ["Lu", 0.2164, 0.8736, 0.7659], ["O", 0.1791, 0.025, 0.7851], ["In", 0.0367, 0.5805, 0.7158], ["In", 0.5306, 0.1721, 0.7543], ["In", 0.5202, 0.0061, 0.7002], ["In", 0.0397, 0.8602, 0.9372], ["N", 0.2403, 0.4995, 0.8455], ["O", 0.7544, 0.5339, 0.7843], ["O", 0.86, 0.3715, 0.8161], ["In", 0.7413, 0.6607, 0.8794], ["Lu", 0.3406, 0.8544, 0.9347], ["N", 0.1463, 0.3087, 0.6599], ["In", 0.6827, 0.6743, 0.94], ["Lu", 0.8461, 0.0041, 0.6506], ["N", 0.6599, 0.3261, 0.62], ["N", 0.6893, 0.5115, 0.6758], ["O", 0.6284, 0.8205, 0.9267], ["Lu", 0.1972, 0.2265, 0.9339], ["O", 0.0677, 0.5942, 0.9134], ["O", 0.4916, 0.4914, 0.6197], ["N", 0.6919, 0.5184, 0.9139], ["In", 0.2038, 0.8902, 0.6999], ["In", 0.1655, 0.6909, 0.6416], ["O", 0.8887, 0.8672, 0.8514], ["O", 0.4896, 0.9975, 0.963], ["In", 0.2786, 0.143, 0.8216], ["In", 0.5202, 0.359, 0.9383], ["In", 0.373, 0.2062, 0.7069], ["O", 0.9804, 0.4792, 0.9641], ["O", 0.1737, 0.8316, 0.9617], ["In", 0.4918, 0.8179, 0.642], ["O", 0.7821, 0.8205, 0.6776], ["N", 0.3285, 0.1853, 0.6197], ["In", 0.7763, 0.9259, 0.8216], ["O", 0.1087, 0.4692, 0.7883], ["N", 0.3127, 0.6498, 0.6214], ["Lu", 0.7092, 0.3493, 0.7028], ["N", 0.3542, 0.0173, 0.7294], ["Lu", 0.6775, 0.3734, 0.8259], ["N", 0.5182, 0.1822, 0.6777], ["N", 0.5477, 0.3628, 0.7329], ["In", 0.373, 0.6747, 0.7019], ["O", 0.2161, 0.2202, 0.8542], ["O", 0.8715, 0.8458, 0.7926], ["O", 0.5329, 0.6317, 0.8718], ["In", 0.1371, 0.2284, 0.7016], ["In", 0.4151, 0.6527, 0.8247], ["Lu", 0.0099, 0.0709, 0.7765], ["In", 0.6645, 0.6612, 0.6431], ["In", 0.8868, 0.2132, 0.7352], ["O", 0.343, 0.1951, 0.9594], ["In", 0.164, 0.0148, 0.6357], ["O", 0.3822, 0.283, 0.9026], ["O", 0.6725, 0.1577, 0.7271], ["Lu", 0.5548, 0.833, 0.8856], ["In", 0.9056, 0.7301, 0.6847], ["Lu", 0.7589, 0.2039, 0.8798], ["Lu", 0.4981, 0.3185, 0.6447], ["In", 0.0389, 0.3443, 0.8236], ["O", 0.7033, 0.6933, 0.7358], ["O", 0.7457, 0.5748, 0.842], ["O", 0.0383, 0.1073, 0.9071], ["O", 0.6057, 0.2304, 0.8585], ["In", 0.3393, 0.4206, 0.8749], ["O", 0.3632, 0.4934, 0.7209], ["O", 0.8564, 0.6826, 0.9617], ["N", 0.5334, 0.1991, 0.7964], ["In", 0.6607, 0.1537, 0.9433], ["O", 0.3231, 0.6803, 0.9599], ["Lu", 0.9344, 0.7279, 0.8254]]}, "structure_after_r2scan": {"lattice_angstrom": [[9.567, 5.524, 0.0], [-9.567, 5.524, 0.0], [0.0, 0.0, 48.294]], "sites_fractional": [["Ga", 0.9975, 0.499, 0.5806], ["Ga", 0.1657, 0.8347, 0.5797], ["Ga", 0.9939, 0.9972, 0.5814], ["Ga", 0.1662, 0.3283, 0.574], ["Ga", 0.329, 0.6634, 0.5819], ["Ga", 0.3334, 0.1667, 0.5821], ["Ga", 0.5014, 0.496, 0.5807], ["Ga", 0.6656, 0.8314, 0.5818], ["Ga", 0.4965, 0.9958, 0.5809], ["Ga", 0.665, 0.3306, 0.5816], ["Ga", 0.8347, 0.668, 0.5847], ["Ga", 0.8297, 0.162, 0.5823], ["N", 0.1643, 0.6648, 0.5676], ["N", 0.3334, 0.0006, 0.5673], ["N", 0.1624, 0.1609, 0.5668], ["N", 0.3332, 0.4979, 0.5678], ["N", 0.4973, 0.8277, 0.568], ["N", 0.4992, 0.3313, 0.5671], ["N", 0.6664, 0.6656, 0.5686], ["N", 0.8295, 0.9985, 0.5679], ["N", 0.6664, 0.1634, 0.568], ["N", 0.8326, 0.4998, 0.5682], ["N", 0.9975, 0.8334, 0.5678], ["N", 0.9977, 0.3302, 0.5684], ["Ga", 0.1666, 0.6669, 0.5273], ["Ga", 0.3338, 0.0005, 0.5273], ["Ga", 0.1663, 0.1637, 0.5265], ["Ga", 0.3355, 0.5018, 0.5267], ["Ga", 0.5003, 0.833, 0.5277], ["Ga", 0.5001, 0.3328, 0.5273], ["Ga", 0.6678, 0.6671, 0.5281], ["Ga", 0.8327, 0.9997, 0.5276], ["Ga", 0.6664, 0.1664, 0.5277], ["Ga", 0.8325, 0.5007, 0.528], ["Ga", 0.9988, 0.8326, 0.5277], ["Ga", 0.9976, 0.3328, 0.5268], ["N", 0.0, 0.5, 0.5139], ["N", 0.1667, 0.8333, 0.5139], ["N", 0.0, 0.0, 0.5139], ["N", 0.1667, 0.3333, 0.5139], ["N", 0.3333, 0.6667, 0.5139], ["N", 0.3333, 0.1667, 0.5139], ["N", 0.5, 0.5, 0.5139], ["N", 0.6667, 0.8333, 0.5139], ["N", 0.5, 0.0, 0.5139], ["N", 0.6667, 0.3333, 0.5139], ["N", 0.8333, 0.6667, 0.5139], ["N", 0.8333, 0.1667, 0.5139], ["Ga", 0.0, 0.5, 0.4734], ["Ga", 0.1667, 0.8333, 0.4734], ["Ga", 0.0, 0.0, 0.4734], ["Ga", 0.1667, 0.3333, 0.4734], ["Ga", 0.3333, 0.6667, 0.4734], ["Ga", 0.3333, 0.1667, 0.4734], ["Ga", 0.5, 0.5, 0.4734], ["Ga", 0.6667, 0.8333, 0.4734], ["Ga", 0.5, 0.0, 0.4734], ["Ga", 0.6667, 0.3333, 0.4734], ["Ga", 0.8333, 0.6667, 0.4734], ["Ga", 0.8333, 0.1667, 0.4734], ["N", 0.1667, 0.6667, 0.4602], ["N", 0.3333, 1.0, 0.4602], ["N", 0.1667, 0.1667, 0.4602], ["N", 0.3333, 0.5, 0.4602], ["N", 0.5, 0.8333, 0.4602], ["N", 0.5, 0.3333, 0.4602], ["N", 0.6667, 0.6667, 0.4602], ["N", 0.8333, 1.0, 0.4602], ["N", 0.6667, 0.1667, 0.4602], ["N", 0.8333, 0.5, 0.4602], ["N", 0.0, 0.8333, 0.4602], ["N", 1.0, 0.3333, 0.4602], ["Ga", 0.1667, 0.6667, 0.4196], ["Ga", 0.3333, 1.0, 0.4196], ["Ga", 0.1667, 0.1667, 0.4196], ["Ga", 0.3333, 0.5, 0.4196], ["Ga", 0.5, 0.8333, 0.4196], ["Ga", 0.5, 0.3333, 0.4196], ["Ga", 0.6667, 0.6667, 0.4196], ["Ga", 0.8333, 1.0, 0.4196], ["Ga", 0.6667, 0.1667, 0.4196], ["Ga", 0.8333, 0.5, 0.4196], ["Ga", 0.0, 0.8333, 0.4196], ["Ga", 1.0, 0.3333, 0.4196], ["N", 0.0, 0.5, 0.4064], ["N", 0.1667, 0.8333, 0.4064], ["N", 0.0, 0.0, 0.4064], ["N", 0.1667, 0.3333, 0.4064], ["N", 0.3333, 0.6667, 0.4064], ["N", 0.3333, 0.1667, 0.4064], ["N", 0.5, 0.5, 0.4064], ["N", 0.6667, 0.8333, 0.4064], ["N", 0.5, 0.0, 0.4064], ["N", 0.6667, 0.3333, 0.4064], ["N", 0.8333, 0.6667, 0.4064], ["N", 0.8333, 0.1667, 0.4064], ["Ga", 0.0, 0.5, 0.3659], ["Ga", 0.1667, 0.8333, 0.3659], ["Ga", 0.0, 0.0, 0.3659], ["Ga", 0.1667, 0.3333, 0.3659], ["Ga", 0.3333, 0.6667, 0.3659], ["Ga", 0.3333, 0.1667, 0.3659], ["Ga", 0.5, 0.5, 0.3659], ["Ga", 0.6667, 0.8333, 0.3659], ["Ga", 0.5, 0.0, 0.3659], ["Ga", 0.6667, 0.3333, 0.3659], ["Ga", 0.8333, 0.6667, 0.3659], ["Ga", 0.8333, 0.1667, 0.3659], ["N", 0.1667, 0.6667, 0.3526], ["N", 0.3333, 1.0, 0.3526], ["N", 0.1667, 0.1667, 0.3526], ["N", 0.3333, 0.5, 0.3526], ["N", 0.5, 0.8333, 0.3526], ["N", 0.5, 0.3333, 0.3526], ["N", 0.6667, 0.6667, 0.3526], ["N", 0.8333, 1.0, 0.3526], ["N", 0.6667, 0.1667, 0.3526], ["N", 0.8333, 0.5, 0.3526], ["N", 0.0, 0.8333, 0.3526], ["N", 1.0, 0.3333, 0.3526], ["H", 0.3333, 1.0, 0.3315], ["H", 0.1667, 0.1667, 0.3315], ["H", 0.3333, 0.5, 0.3315], ["H", 0.5, 0.8333, 0.3315], ["H", 0.6667, 0.6667, 0.3315], ["H", 0.6667, 0.1667, 0.3315], ["H", 0.8333, 0.5, 0.3315], ["H", 0.0, 0.8333, 0.3315], ["H", 1.0, 0.3333, 0.3315], ["Ga", 0.9982, 0.4994, 0.0009], ["Ga", 0.1693, 0.8344, 0.9996], ["Ga", 0.0061, 0.0032, 0.9982], ["Ga", 0.1663, 0.3357, 0.0005], ["Ga", 0.3323, 0.6688, 0.9981], ["Ga", 0.3362, 0.171, 0.9978], ["Ga", 0.4994, 0.5015, 0.9996], ["Ga", 0.668, 0.8366, 0.0067], ["Ga", 0.5, 0.0034, 0.0012], ["Ga", 0.6684, 0.3361, 0.0009], ["Ga", 0.8413, 0.6713, 1.0], ["Ga", 0.835, 0.1645, 0.9987], ["N", 0.1674, 0.6673, 0.0134], ["N", 0.3337, 0.0043, 0.0132], ["N", 0.1692, 0.1691, 0.0127], ["N", 0.3352, 0.5047, 0.0128], ["N", 0.4993, 0.8339, 0.0133], ["N", 0.5013, 0.3361, 0.0131], ["N", 0.6699, 0.6689, 0.0128], ["N", 0.8386, 0.0008, 0.0134], ["N", 0.6704, 0.1688, 0.0132], ["N", 0.8333, 0.5028, 0.0138], ["N", 0.0047, 0.8383, 0.0132], ["N", 0.9972, 0.3307, 0.0136], ["Ga", 0.1668, 0.667, 0.0535], ["Ga", 0.3325, 0.001, 0.0534], ["Ga", 0.1675, 0.1669, 0.0531], ["Ga", 0.3334, 0.5009, 0.0533], ["Ga", 0.4976, 0.8328, 0.0543], ["Ga", 0.4994, 0.3328, 0.0534], ["Ga", 0.6671, 0.665, 0.0541], ["Ga", 0.8365, 0.0023, 0.0542], ["Ga", 0.6678, 0.1674, 0.0535], ["Ga", 0.8335, 0.5003, 0.0539], ["Ga", 0.0013, 0.8346, 0.0534], ["Ga", 0.9996, 0.3329, 0.0536], ["N", 0.0, 0.5, 0.067], ["N", 0.1667, 0.8333, 0.067], ["N", 0.0, 0.0, 0.067], ["N", 0.1667, 0.3333, 0.067], ["N", 0.3333, 0.6667, 0.067], ["N", 0.3333, 0.1667, 0.067], ["N", 0.5, 0.5, 0.067], ["N", 0.6667, 0.8333, 0.067], ["N", 0.5, 0.0, 0.067], ["N", 0.6667, 0.3333, 0.067], ["N", 0.8333, 0.6667, 0.067], ["N", 0.8333, 0.1667, 0.067], ["Ga", 0.0, 0.5, 0.1076], ["Ga", 0.1667, 0.8333, 0.1076], ["Ga", 0.0, 0.0, 0.1076], ["Ga", 0.1667, 0.3333, 0.1076], ["Ga", 0.3333, 0.6667, 0.1076], ["Ga", 0.3333, 0.1667, 0.1076], ["Ga", 0.5, 0.5, 0.1076], ["Ga", 0.6667, 0.8333, 0.1076], ["Ga", 0.5, 0.0, 0.1076], ["Ga", 0.6667, 0.3333, 0.1076], ["Ga", 0.8333, 0.6667, 0.1076], ["Ga", 0.8333, 0.1667, 0.1076], ["N", 0.1667, 0.6667, 0.1208], ["N", 0.3333, 1.0, 0.1208], ["N", 0.1667, 0.1667, 0.1208], ["N", 0.3333, 0.5, 0.1208], ["N", 0.5, 0.8333, 0.1208], ["N", 0.5, 0.3333, 0.1208], ["N", 0.6667, 0.6667, 0.1208], ["N", 0.8333, 1.0, 0.1208], ["N", 0.6667, 0.1667, 0.1208], ["N", 0.8333, 0.5, 0.1208], ["N", 0.0, 0.8333, 0.1208], ["N", 1.0, 0.3333, 0.1208], ["Ga", 0.1667, 0.6667, 0.1613], ["Ga", 0.3333, 1.0, 0.1613], ["Ga", 0.1667, 0.1667, 0.1613], ["Ga", 0.3333, 0.5, 0.1613], ["Ga", 0.5, 0.8333, 0.1613], ["Ga", 0.5, 0.3333, 0.1613], ["Ga", 0.6667, 0.6667, 0.1613], ["Ga", 0.8333, 1.0, 0.1613], ["Ga", 0.6667, 0.1667, 0.1613], ["Ga", 0.8333, 0.5, 0.1613], ["Ga", 0.0, 0.8333, 0.1613], ["Ga", 1.0, 0.3333, 0.1613], ["N", 0.0, 0.5, 0.1746], ["N", 0.1667, 0.8333, 0.1746], ["N", 0.0, 0.0, 0.1746], ["N", 0.1667, 0.3333, 0.1746], ["N", 0.3333, 0.6667, 0.1746], ["N", 0.3333, 0.1667, 0.1746], ["N", 0.5, 0.5, 0.1746], ["N", 0.6667, 0.8333, 0.1746], ["N", 0.5, 0.0, 0.1746], ["N", 0.6667, 0.3333, 0.1746], ["N", 0.8333, 0.6667, 0.1746], ["N", 0.8333, 0.1667, 0.1746], ["Ga", 0.0, 0.5, 0.2151], ["Ga", 0.1667, 0.8333, 0.2151], ["Ga", 0.0, 0.0, 0.2151], ["Ga", 0.1667, 0.3333, 0.2151], ["Ga", 0.3333, 0.6667, 0.2151], ["Ga", 0.3333, 0.1667, 0.2151], ["Ga", 0.5, 0.5, 0.2151], ["Ga", 0.6667, 0.8333, 0.2151], ["Ga", 0.5, 0.0, 0.2151], ["Ga", 0.6667, 0.3333, 0.2151], ["Ga", 0.8333, 0.6667, 0.2151], ["Ga", 0.8333, 0.1667, 0.2151], ["N", 0.1667, 0.6667, 0.2284], ["N", 0.3333, 1.0, 0.2284], ["N", 0.1667, 0.1667, 0.2284], ["N", 0.3333, 0.5, 0.2284], ["N", 0.5, 0.8333, 0.2284], ["N", 0.5, 0.3333, 0.2284], ["N", 0.6667, 0.6667, 0.2284], ["N", 0.8333, 1.0, 0.2284], ["N", 0.6667, 0.1667, 0.2284], ["N", 0.8333, 0.5, 0.2284], ["N", 0.0, 0.8333, 0.2284], ["N", 1.0, 0.3333, 0.2284], ["H", 0.3333, 1.0, 0.2495], ["H", 0.1667, 0.1667, 0.2495], ["H", 0.3333, 0.5, 0.2495], ["H", 0.5, 0.8333, 0.2495], ["H", 0.6667, 0.6667, 0.2495], ["H", 0.6667, 0.1667, 0.2495], ["H", 0.8333, 0.5, 0.2495], ["H", 0.0, 0.8333, 0.2495], ["H", 1.0, 0.3333, 0.2495], ["In", 0.4724, 0.9894, 0.8203], ["O", 0.1673, 0.8405, 0.6177], ["In", 0.1625, 0.5104, 0.9411], ["O", 0.516, 0.5158, 0.9617], ["In", 0.9202, 0.4673, 0.7789], ["O", 0.1596, 0.3444, 0.9631], ["O", 0.766, 0.0151, 0.8852], ["N", 0.8387, 0.6733, 0.6234], ["O", 0.0193, 0.6883, 0.7865], ["O", 0.9045, 0.0963, 0.6965], ["O", 0.6468, 0.9872, 0.6662], ["In", 0.8563, 0.7033, 0.76], ["O", 0.0858, 0.9395, 0.6755], ["In", 0.3214, 0.4784, 0.6425], ["N", 0.087, 0.2409, 0.7462], ["O", 0.0007, 0.4916, 0.6197], ["N", 0.88, 0.3954, 0.7371], ["Lu", 0.5307, 0.4498, 0.7714], ["In", 0.1051, 0.5028, 0.8766], ["Lu", 0.8427, 0.999, 0.9277], ["O", 0.866, 0.8144, 0.9121], ["In", 0.4092, 0.128, 0.8827], ["N", 0.4578, 0.2732, 0.8022], ["O", 0.2132, 0.4183, 0.9078], ["In", 0.2068, 0.8165, 0.874], ["Lu", 0.9909, 0.0887, 0.865], ["In", 0.5042, 0.7842, 0.7625], ["O", 0.0129, 0.0136, 0.9596], ["N", 0.3156, 0.9907, 0.847], ["O", 0.6707, 0.3332, 0.9623], ["O", 0.0505, 0.6535, 0.8537], ["N", 0.5601, 0.8585, 0.834], ["O", 0.9628, 0.289, 0.8651], ["N", 0.9643, 0.1109, 0.8168], ["O", 0.8064, 0.1112, 0.9618], ["O", 0.8043, 0.9892, 0.7547], ["N", 0.0405, 0.6454, 0.6753], ["O", 0.9874, 0.0099, 0.6194], ["O", 0.8163, 0.3016, 0.9161], ["In", 0.8638, 0.4997, 0.9326], ["O", 0.8237, 0.3239, 0.6687], ["N", 0.4833, 0.6268, 0.6689], ["O", 0.3874, 0.8635, 0.7834], ["Lu", 0.2249, 0.4672, 0.7563], ["In", 0.7455, 0.8917, 0.7154], ["O", 0.5313, 0.0626, 0.9075], ["N", 0.008, 0.7541, 0.7277], ["N", 0.4356, 0.588, 0.7821], ["O", 0.4982, 0.9809, 0.6185], ["In", 0.9856, 0.332, 0.6466], ["O", 0.2195, 0.9379, 0.9088], ["O", 0.8365, 0.1615, 0.6217], ["In", 0.6451, 0.1511, 0.6424], ["O", 0.6758, 0.8387, 0.6209], ["N", 0.5358, 0.8369, 0.7213], ["O", 0.2244, 0.6444, 0.7346], ["O", 0.339, 0.8127, 0.6755], ["In", 0.8254, 0.4958, 0.642], ["O", 0.3505, 0.7703, 0.8933], ["Lu", 0.5567, 0.5344, 0.706], ["Lu", 0.2025, 0.8482, 0.7639], ["O", 0.1659, 0.9977, 0.7858], ["In", 0.0262, 0.5654, 0.7156], ["In", 0.5123, 0.152, 0.7539], ["In", 0.5139, 0.9961, 0.6996], ["In", 0.041, 0.8633, 0.9365], ["N", 0.2367, 0.4881, 0.8457], ["O", 0.7357, 0.5106, 0.783], ["O", 0.8467, 0.3458, 0.8147], ["In", 0.7446, 0.6517, 0.8788], ["Lu", 0.3482, 0.8645, 0.9347], ["N", 0.1484, 0.3226, 0.6633], ["In", 0.685, 0.6725, 0.9389], ["Lu", 0.8457, 0.0011, 0.6508], ["N", 0.6585, 0.322, 0.6201], ["N", 0.701, 0.5127, 0.6776], ["O", 0.6286, 0.8196, 0.9277], ["Lu", 0.1969, 0.2286, 0.9332], ["O", 0.0687, 0.5909, 0.9119], ["O", 0.4929, 0.4874, 0.6195], ["N", 0.6965, 0.5145, 0.9141], ["In", 0.1932, 0.8606, 0.6974], ["In", 0.1665, 0.6842, 0.6403], ["O", 0.8802, 0.8573, 0.8523], ["O", 0.495, 0.0023, 0.9638], ["In", 0.2672, 0.124, 0.8212], ["In", 0.5223, 0.3571, 0.9379], ["In", 0.3603, 0.1855, 0.7052], ["O", 0.9872, 0.4854, 0.9636], ["O", 0.1772, 0.8391, 0.9617], ["In", 0.4922, 0.8156, 0.642], ["O", 0.7826, 0.8192, 0.6773], ["N", 0.3196, 0.1837, 0.6199], ["In", 0.768, 0.9128, 0.8208], ["O", 0.1079, 0.4717, 0.7899], ["N", 0.3159, 0.6459, 0.6211], ["Lu", 0.7018, 0.3362, 0.7034], ["N", 0.3389, 0.9983, 0.7278], ["Lu", 0.6708, 0.3645, 0.8239], ["N", 0.5148, 0.1735, 0.6774], ["N", 0.5316, 0.3416, 0.7324], ["In", 0.3692, 0.6637, 0.7012], ["O", 0.2179, 0.2054, 0.8557], ["O", 0.861, 0.8282, 0.7936], ["O", 0.5358, 0.6186, 0.8746], ["In", 0.1365, 0.2255, 0.7029], ["In", 0.3955, 0.6424, 0.8217], ["Lu", 0.0031, 0.0524, 0.7759], ["In", 0.6644, 0.659, 0.6433], ["In", 0.8775, 0.196, 0.7351], ["O", 0.3441, 0.1995, 0.9599], ["In", 0.1604, 0.0081, 0.6365], ["O", 0.3815, 0.2832, 0.9034], ["O", 0.6627, 0.1432, 0.7284], ["Lu", 0.5563, 0.818, 0.8848], ["In", 0.8989, 0.7239, 0.6862], ["Lu", 0.75, 0.1982, 0.8792], ["Lu", 0.4927, 0.3105, 0.644], ["In", 0.031, 0.3284, 0.8221], ["O", 0.69, 0.6819, 0.7354], ["O", 0.7564, 0.5671, 0.8418], ["O", 0.037, 0.1034, 0.9071], ["O", 0.6001, 0.2348, 0.8592], ["In", 0.3387, 0.4148, 0.8744], ["O", 0.3544, 0.4831, 0.7213], ["O", 0.8583, 0.6874, 0.962], ["N", 0.5231, 0.1807, 0.7963], ["In", 0.664, 0.1574, 0.943], ["O", 0.3252, 0.6853, 0.9602], ["Lu", 0.9421, 0.728, 0.8257]]}, "definitions": "The barrier for holes is the channel's valence edge less the insulator's, and that for electrons is the insulator's conduction edge less the channel's. By our own rule, the glass's valence edge passes over one filled level for every 20 anions, which in oxides usually puts it 0.2 to 0.7 eV under the highest, and with nitrogen can put it further. Its conduction edge passes over up to as many empty levels that are spread over fewer than ten atoms.", "run_times": ["r²SCAN and HSE06 on the channel's crystal (4 atoms): 11 s on 16 vCPUs (Intel Xeon).", "melt, quench and vibrations of the glass with PET-MAD, 6 runs (115 atoms): 1,849 to 3,394 s each on 4 vCPUs (AMD EPYC).", "r²SCAN relaxation of the glass in the DFT code, 6 runs (115 atoms): 380 to 664 s each on 16 vCPUs (AMD EPYC, Intel Xeon).", "levels of the glass in the DFT code, once with HSE06 and twice with dielectric-dependent PBE0, 6 runs (115 atoms): 629 to 1,023 s each on 16 vCPUs (AMD EPYC, Intel Xeon).", "melt and quench of the insulator on the channel with PET-MAD, 10 runs (298 atoms): 727 to 1,583 s each on 16 vCPUs (AMD EPYC, Intel Xeon).", "r²SCAN relaxation of the stack in the DFT code, 10 runs (388 atoms): 654 to 1,577 s each on 16 vCPUs (AMD EPYC, Intel Xeon)."]}